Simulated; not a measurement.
{"property": "core-level binding energies and their shifts (XPS)", "surface": "amorphous HfO₂ with 6.7 F per nm²", "species": "AlMe3 (trimethylaluminium), adsorbed whole. Its Al is bonded to 1 O of the surface; 1 of its C is bonded to 1 Hf of the surface.", "structure_from": "r²SCAN+rVV10 in our DFT code relaxed it, after a search with a learned potential. It's the lowest structure found in which the adsorbate stays whole, and its reactions, which may lead lower, weren't searched for. In that functional it lies at -1.74 eV from the clean slab and the free adsorbate.", "series": ["Core levels after adsorption of the methylaluminium chlorides on amorphous HfO₂ with 6.7 F per nm², changing the number of Cl", "Core levels after adsorption of compounds of Al on amorphous HfO₂ with 6.7 F per nm², changing the ligands", "Core levels after adsorption of the compounds MMe3 on amorphous HfO₂ with 6.7 F per nm², changing the central atom M", "Core levels after adsorption of AlMe3 on amorphous HfO₂, changing how the surface is ended"], "slab": "The slab was cut from a glass that the learned potential PET-MAD-S 1.6 quenched from the melt, and that r²SCAN+rVV10 relaxed to zero stress. Its lower part is held, and carries three split water molecules. That potential placed the water, and annealed the slab, and r²SCAN+rVV10 then chose among several forms. The top's F atoms took the places of the hydroxyls from four split water molecules. Here its cell has 55 O, 28 Hf, 8 F, 15 H, Al and 3 C in all, on 1.19 nm², which makes 0.84 of the added species per nm². This is one patch of 1.2 nm² of one glass, whose sites differ from each other and from other patches'. The clean face is metastable, as a rearranged form of a slab of 97 atoms lies about 0.3 eV lower in r²SCAN+rVV10.", "definition": "A binding energy is the energy that takes one electron out of that atom's core shell, with the other electrons relaxed and the nuclei held, as in the main line of an X-ray photoelectron spectrum (XPS). It counts from the clean face's vacuum level, with the substrate's own lines held where they are on the clean face, as spectra are aligned in practice. A measured spectrum counts from the sample's Fermi level, and so lies several eV lower, so it's the distances between the lines here, the substrate's included, that compare with one. A shift is this line less the other, so that a positive one is a higher binding energy. Its initial-state part is the change in the depth of the shell's Kohn–Sham level without a hole, and its final-state part is the rest, which is negative where the hole is better screened. Satellites, multiplets and vibrations are left out.", "method": "Plane-wave PAW DFT in VASP 6.6.1, in r²SCAN, HSE06 and PBEsol, all on that one structure, with a cutoff of 450 eV, real-space projectors, Gaussian smearing of 0.05 eV, the Γ point, and the Coulomb kernel cut off across the vacuum. The PAW files are O, Hf_sv_GW, F, H, Al_GW and C. Each energy is the difference of two self-consistent total energies, with and without the hole (ΔSCF). The hole is spherical and has no spin, and the rest of the core is frozen. The runs have no spin. The electron leaves the slab. Our own classical correction turns the thin slab, with a hole in every cell, into a thick solid with one hole. It treats the hole as a charge in a layered dielectric (after Komsa and Pasquarello, Phys. Rev. Lett. 110, 095505, 2013), whose permittivity is the slab's own answer to a field in r²SCAN. With a hole the bands' fillings are held, with few or no empty bands, so VASP's warnings of too few bands and of their order are expected. The energy is minimised until a step gains under 3 meV, or for at most 16 steps (twice, if those still gain over 30), in PBEsol from the ground state's orbitals, and then in each other functional from the last one's. That aims at the state which grows out of the ground state, though where the hole pulls an empty level down, electrons can drift into it. Charges are Bader's, from critic2, and count the hole's own. They're only a rough guide to a shift, since a hole makes its atom's basin swell, and the border between two atoms of one element moves easily. So a species' gain of Bader electrons overstates what the hole draws from the slab, most of all where its atom is bonded to the surface. A bond here is a distance within about 0.4 Å of the sum of two covalent radii.", "scale": "The calculation gives only differences, so each functional is made to match one measured line of each element, which no shift depends on: Al 2p3/2 at 72.7 eV from the Fermi level in aluminium (as given by Preobrajenski et al., 2021), with HSE06 made to match r²SCAN on AlCl3 gas instead; C 1s at 290.84 eV in CH4 gas (as given by Wang and Chong, 2025); Hf 4f7/2 at 14.2 eV from the Fermi level in hafnium (as given by the X-Ray Data Booklet), with HSE06 made to match r²SCAN on HfCl4 gas instead; O 1s at 539.9 eV in H2O gas (as given by Ozaki et al., 2016). ", "known_errors": "Our lab check was on OH, water and small molecules on oxides, half of them on TiO₂. r²SCAN missed 14 measured shifts between two lines of one element in one sample by 0.30 eV on average, or 11% of their mean size (HSE06 by 0.31 eV and PBEsol by 0.29 eV), and by 1.1 at most, and had the right sign in 14 of the 14 of 0.2 eV or more. It missed 4 distances between lines of unlike elements by 0.34 eV on average, or 0.16% (HSE06 by 0.26 eV and PBEsol by 0.53 eV), and by 0.5 at most. That met our own marks. It had no case like this one, with such a species on this sort of substrate, so these values' errors may be larger. A transition metal's own line in a compound is less sure: r²SCAN missed 6 measured shifts of Ti, Cr, Fe and Co between gases by 0.45 eV on average, or 18% (HSE06 by 0.30 eV). The scale of Al and Hf is set in a metallic crystal, and carries over to other materials less well. On such scales r²SCAN's binding energies of gases were off from measurements by -0.1 to +0.1 eV for Sn, -1.2 to -0.3 eV for Ti, -1.1 to -0.3 eV for Cr, +0.3 to +0.4 eV for Fe and +0.2 to +0.9 eV for Co (at most 0.3%), and no other element was tested. A distance between such a line and another element's has that error too, and shifts between like compounds should be surer. On the molecules by which we chose the PAW files, r²SCAN's shifts differed on average from those of all-electron PySCF, whose whole core relaxes, by 0.15 eV for Al (6%; 6 molecules; 0.09 eV in the final-state part alone), 0.05 eV for C (1%; 10 molecules; 0.03 eV in the final-state part alone), 0.04 eV for Hf (2%; 3 molecules; 0.25 eV in the final-state part alone) and 0.03 eV for O (2%; 8 molecules; 0.05 eV in the final-state part alone). In tests on a few insulators and semiconductors, a line moved by 0.03 eV on average and 0.16 at most with the holes twice as far apart, at the same coverage (21 holes, in PBEsol); by 0.03 eV on average and 0.10 at most with a thicker slab (9 holes, in PBEsol); by 0.01 eV on average and 0.08 at most with a finer k-mesh (15 holes, in PBEsol); by 0.03 eV on average and 0.13 at most with a cutoff of 600 eV and exact projectors (9 holes, in r²SCAN). Between our thin slabs of one compound, the distance of the substrate's own lines from each other varies by up to about 0.4 eV (0.7 in SrTiO₃). No shift of a surface species from a free molecule was checked against measurements, and such a one also has the error of the face's vacuum level. The lines are for this coverage, and include the field of the species in the other cells. In three PBEsol tests outside metals, a quarter of the coverage moved a line by 0.14 to 0.37 eV, or 14 to 27% of the species' change to the vacuum level. A line also depends on its structure: bonds 0.02 Å shorter moved one molecule's Hf 4f by 0.22 eV.", "substrate": {"about": "Its own lines are of a hole on one atom near the clean slab's middle, which is only 7 Å under its outermost atoms, moved by their initial-state shifts to the mean of that element's atoms there.", "binding_energy_eV": {"Hf 4f7/2": {"r²SCAN": 21.88, "HSE06": 21.89, "PBEsol": 21.55}, "O 1s": {"r²SCAN": 535.63, "HSE06": 535.63, "PBEsol": 535.78}}, "standard_deviation_of_those_atoms'_levels_in_r²SCAN_eV": {"Hf": 0.26, "O": 0.31}, "electronic_permittivity_in_the_slab's_middle_in_r²SCAN": 4.3, "change_of_the_vacuum_level_from_the_clean_face's_in_r²SCAN_eV": 0.05}, "lines": [{"line": "Al 2p3/2", "atom": "Al1", "which_is": "Al in AlMe3, bonded to 3 C, and to O of the surface", "atoms_like_it_with_itself": 1, "bond_lengths_ang": {"C": [1.94, 1.99, 2.05], "surface O": [1.89]}, "height_over_the_clean_face's_outermost_heavy_atom_ang": -1.2, "binding_energy_eV": {"r²SCAN": 78.27, "HSE06": 78.23, "PBEsol": 78.16}, "shifts": [{"from": "free AlMe3's Al bonded to 3 C", "eV": {"r²SCAN": -1.07, "HSE06": -1.07, "PBEsol": -1.16}, "initial-state_part_in_r²SCAN_eV": 0.38, "final-state_part_in_r²SCAN_eV": -1.45}], "in_r²SCAN": {"bader_charge_without_and_with_the_hole_e": [2.31, 2.4], "species'_gain_of_bader_electrons_with_the_hole": 0.21, "correction_for_the_hole's_images_already_included_eV": 2.69}}, {"line": "C 1s", "atom": "C2", "which_is": "C in AlMe3, bonded to 3 H and Al, and to Hf of the surface", "atoms_like_it_with_itself": 1, "bond_lengths_ang": {"H": [1.1, 1.1, 1.1], "Al": [2.05], "surface Hf": [2.61]}, "height_over_the_clean_face's_outermost_heavy_atom_ang": -1.2, "binding_energy_eV": {"r²SCAN": 289.17, "HSE06": 289.24, "PBEsol": 289.2}, "shifts": [{"from": "free AlMe3's C bonded to 3 H and Al", "eV": {"r²SCAN": -0.28, "HSE06": -0.24, "PBEsol": -0.34}, "initial-state_part_in_r²SCAN_eV": 1.14, "final-state_part_in_r²SCAN_eV": -1.42}], "in_r²SCAN": {"bader_charge_without_and_with_the_hole_e": [-0.78, -1.38], "species'_gain_of_bader_electrons_with_the_hole": 0.15, "correction_for_the_hole's_images_already_included_eV": 2.67}}, {"line": "C 1s", "atom": "C3", "which_is": "C in AlMe3, bonded to 3 H and Al", "atoms_like_it_with_itself": 1, "bond_lengths_ang": {"H": [1.09, 1.09, 1.1], "Al": [1.94]}, "height_over_the_clean_face's_outermost_heavy_atom_ang": -0.3, "binding_energy_eV": {"r²SCAN": 288.29, "HSE06": 288.33, "PBEsol": 288.38}, "shifts": [{"from": "free AlMe3's C bonded to 3 H and Al", "eV": {"r²SCAN": -1.16, "HSE06": -1.15, "PBEsol": -1.16}, "initial-state_part_in_r²SCAN_eV": -0.03, "final-state_part_in_r²SCAN_eV": -1.13}], "in_r²SCAN": {"bader_charge_without_and_with_the_hole_e": [-0.75, -1.4], "species'_gain_of_bader_electrons_with_the_hole": 0.11, "correction_for_the_hole's_images_already_included_eV": 2.83}}, {"line": "C 1s", "atom": "C4", "which_is": "C in AlMe3, bonded to 3 H and Al", "atoms_like_it_with_itself": 1, "bond_lengths_ang": {"H": [1.1, 1.1, 1.1], "Al": [1.99]}, "height_over_the_clean_face's_outermost_heavy_atom_ang": -0.7, "binding_energy_eV": {"r²SCAN": 288.74, "HSE06": 288.79, "PBEsol": 288.78}, "shifts": [{"from": "free AlMe3's C bonded to 3 H and Al", "eV": {"r²SCAN": -0.71, "HSE06": -0.69, "PBEsol": -0.76}, "initial-state_part_in_r²SCAN_eV": 0.59, "final-state_part_in_r²SCAN_eV": -1.3}], "in_r²SCAN": {"bader_charge_without_and_with_the_hole_e": [-0.72, -1.37], "species'_gain_of_bader_electrons_with_the_hole": 0.11, "correction_for_the_hole's_images_already_included_eV": 2.76}}, {"line": "Hf 4f7/2", "atom": "Hf5", "which_is": "surface Hf bonded to 5 O and F, and to C of the species", "atoms_like_it_with_itself": 1, "bond_lengths_ang": {"O": [2.0, 2.01, 2.11, 2.27, 2.61], "F": [2.11], "species C": [2.61]}, "height_over_the_clean_face's_outermost_heavy_atom_ang": -3.3, "binding_energy_eV": {"r²SCAN": 22.67, "HSE06": 22.71, "PBEsol": 22.25}, "shifts": [{"from": "the substrate's own line", "eV": {"r²SCAN": 0.78, "HSE06": 0.83, "PBEsol": 0.7}, "initial-state_part_in_r²SCAN_eV": 0.79, "final-state_part_in_r²SCAN_eV": -0.01}], "in_r²SCAN": {"bader_charge_without_and_with_the_hole_e": [2.62, 2.71], "correction_for_the_hole's_images_already_included_eV": 2.42}}, {"line": "O 1s", "atom": "O6", "which_is": "surface O bonded to 3 Hf, and to Al of the species", "atoms_like_it_with_itself": 1, "bond_lengths_ang": {"Hf": [2.17, 2.19, 2.27], "species Al": [1.89]}, "height_over_the_clean_face's_outermost_heavy_atom_ang": -3.1, "binding_energy_eV": {"r²SCAN": 536.55, "HSE06": 536.56, "PBEsol": 536.62}, "shifts": [{"from": "the substrate's own line", "eV": {"r²SCAN": 0.91, "HSE06": 0.93, "PBEsol": 0.84}, "initial-state_part_in_r²SCAN_eV": 0.71, "final-state_part_in_r²SCAN_eV": 0.2}], "in_r²SCAN": {"bader_charge_without_and_with_the_hole_e": [-1.47, -0.89], "correction_for_the_hole's_images_already_included_eV": 2.44}}], "agreement_of_the_functionals": {"shifts_whose_sign_they_agree_on": 6, "shifts_whose_sign_they_disagree_on": 0, "their_mean_span": "0.08 eV, or 10% of the shifts' mean size"}, "clean_face's_top_atoms'_binding_energies_in_r²SCAN_eV": ["Hf bonded to 5 O and F, 3.2 Å deep: 22.53", "O bonded to 3 Hf, 2.7 Å deep: 535.73", "Hf bonded to 6 O and F, 3.5 Å deep: 22.35", "Hf bonded to 5 F and O, 1.8 Å deep: 23.44", "Hf bonded to 3 O and 4 F, 2.7 Å deep: 22.87", "Hf bonded to 4 O and 2 F, 3.4 Å deep: 22.77"], "structure": {"about": "In Å, with z along the outward normal. The atoms with lines are numbered, and the rest of the species and the slab's nearest atoms follow.", "cell_ang": [[11.045, 0.0, 0.0], [-0.301, 10.819, 0.0], [0.0, 0.0, 24.0]], "atoms": ["Al1 0.00 0.00 0.00", "C2 -1.13 1.71 0.02", "C3 1.68 0.34 0.92", "C4 -1.11 -1.55 0.55", "Hf5 -2.08 0.43 -2.04", "O6 0.08 -0.22 -1.88", "H -2.12 -1.64 0.13", "H -1.25 -1.47 1.64", "H -0.60 -2.51 0.39", "H 2.34 -0.53 0.90", "H 1.48 0.57 1.97", "H 2.25 1.18 0.51", "H -2.03 2.19 -0.40", "H -1.35 1.68 1.09", "H -0.35 2.47 -0.12", "O -2.84 -0.29 -3.74", "O -1.03 1.83 -3.04", "O -3.43 2.02 -2.38", "F -3.68 0.28 -0.68", "Hf 0.61 -2.19 -2.61", "Hf 0.91 1.14 -3.37", "O -1.58 -2.09 -2.47", "F -6.96 2.69 -0.49", "O 1.92 -0.85 -3.63", "O -0.01 -3.96 -1.74", "F -6.51 0.07 -0.74", "O 2.47 -2.15 -1.49", "O 2.75 1.26 -2.34", "F -4.62 3.58 -0.55", "F -4.01 -3.60 -1.55", "O 0.11 0.25 -5.07", "Hf -2.01 -4.14 -2.11", "Hf -2.43 3.27 -3.76", "Hf -5.23 1.67 -1.42", "O 1.18 3.21 -3.12", "O -5.43 0.23 -2.83", "O -1.20 -6.01 -2.61", "Hf -2.13 -2.01 -4.59", "O -2.97 1.89 -5.16"]}, "run_times": ["the ground state of a slab in VASP, in PBEsol and then r²SCAN and then HSE06, with its answer to a field (110 atoms): 2,089 s on 16 vCPUs (AMD EPYC).", "a core hole of a slab in VASP, in PBEsol and then r²SCAN and then HSE06, 6 runs (110 atoms): 1,153 to 1,718 s each on 16 vCPUs (AMD EPYC, Intel Xeon)."]}